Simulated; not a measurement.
{"formula": "MnCl2", "space_group": "R-3m", "property": "effective masses", "method": {"name": "r²SCAN+U+rVV10 without spin–orbit coupling or phonons, as the bare bands' conductivity masses, averaged over each edge's carriers at 300 K", "program": "The DFT code and BoltzTraP2 26.3.1", "known_error": "We have no test on magnets, whose masses depend strongly on the functional and the U."}, "notes": ["A carrier's mass is the harmonic mean over directions.", "The distance to the next band is the least at one k-point, among the states within 0.1 eV of the edge.", "The moments are held in their order, which a real crystal may have lost at 300 K. Another order, even of nearly the same energy, can halve or double a heavy mass.", "Values are capped at 50 mₑ. A heavier mass is only rough, and the interpolation's noise can make it far too light.", "These masses can depend strongly on the U, and with the same U two codes differed by a quarter in one of our tests. Real carriers in such a crystal may hop as small polarons, which are left out.", "The remaining notes are on the crystal's structure and ground state.", "In our tests on five chlorides and bromides, the gap in r²SCAN with a U was up to 1.5 eV too narrow.", "r²SCAN+U+rVV10 can choose the wrong magnetic order, or give one to a crystal that really has none."], "values": {"electron_mass_mₑ": 1.8, "electron_masses_by_direction_mₑ": {"in the ab plane": 1.2, "along c": "over 50"}, "electron_density_of_states_mass_mₑ": 6.2, "effective_density_of_conduction_states_at_300_K_per_cm3": 3.9e+20, "distance_to_the_next_conduction_band_of_its_spin_eV": 0.89, "hole_mass_mₑ": 2.9, "hole_masses_by_direction_mₑ": {"in the ab plane": 1.9, "along c": "over 50"}, "hole_density_of_states_mass_mₑ": 5.9, "effective_density_of_valence_states_at_300_K_per_cm3": 3.6e+20, "distance_to_the_next_valence_band_of_its_spin_eV": 0.0}, "structure": {"cell": {"a": 3.692, "c": 17.423}, "sites": [["Mn", "3a", 0, 0, 0], ["Cl", "6c", 0, 0, 0.2536]], "relaxed_in": "r²SCAN+U+rVV10 (U = 1.7 eV on Mn)", "starting_structure": "a calculated one from the Materials Project"}, "ground_state": {"method": "r²SCAN+U+rVV10", "program": "dft", "energy_above_hull_meV_per_atom": 0, "magnetic_order": "antiferromagnetic"}, "notes_on_the_results": {"notes": ["Electrons: 1.23 mₑ in the ab plane and 480 along c, with a harmonic mean of 1.84. Their density-of-states mass, with all bands and valleys, is 6.25 mₑ. At the edge's own wavevector, the next band of its spin lies 1.07 eV higher. Among the states within 0.1 eV of the edge, that vertical distance falls to about 0.89 eV.", "Holes: 1.92 mₑ in the ab plane and 3200 along c, with a harmonic mean of 2.88. Their density-of-states mass, with all bands and valleys, is 5.90 mₑ. Two bands of one spin meet at the edge.", "The magnetic cell is twice as large as the crystal's primitive cell. That folds the bands, so the next band can be the same one, brought from another wavevector."]}, "run_times": {"this_property": ["r²SCAN+U+rVV10 single point with band energies, 5 runs (6 atoms, 392 k-points, spin-polarised): from 9 s (bands at 49 k-points) to 16 s (bands at 320 k-points) on 16 vCPUs (AMD EPYC), summing to 70 s.", "BoltzTraP2, band interpolation and Boltzmann transport (6 atoms, 8 bands, 544 irreducible k-points): 9 s on 4 vCPUs (AMD EPYC).", "Together these used 19 vCPU-minutes."]}}